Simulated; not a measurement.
{"material": "amorphous Ca₀.₉Zn₀.₁O₁ on Si", "family": "amorphous insulators on silicon, germanium and other cubic channels", "design": {"channel": "Si", "host": "Ca", "guest": "Zn", "share": 0.1, "nitrogen": 0}, "what": "one periodic stack of amorphous Ca₀.₉Zn₀.₁O₁ and Si(001), with two interfaces", "formula": "Ca57Zn6O79Si88", "method": "A stack is periodic, with two abrupt interfaces on Si(001), and has no native oxide, interlayer, hydrogen or fixed charge. The insulator has just enough extra anions to take the electrons of the faces' cut bonds. The insulator was melted and quenched between the faces by the learned potential PET-MAD, with every mass set to 25 u, under restraints that keep the channel whole, its back bonds free of anions, the anions apart and the film unpolarised. Then r²SCAN relaxed it for up to about eight steps at one k-point, with the channel's inner planes held, and lined up the two sides by the potentials at their atoms. The insulator's edges are medians over 6 cells of the glass alone, which PET-MAD quenched and r²SCAN relaxed. They are from PBE0 with 1/ε∞ of exact exchange, in one snapshot of PET-MAD's zero-point and 300 K vibrations. The channel's edges are HSE06's at r²SCAN's lattice, with the valence edge raised as spin–orbit coupling raises r²SCAN's. The code is our DFT code, but for the channel's lattice and spin–orbit shift and the glass's ε∞, which are VASP's.", "check_against_measurements": {"summary": "This method failed its check, against internal photoemission from one group on 12 channels and photoemission from seven groups on silicon. Between channels, a change in the insulator's conduction edge over the channel's valence edge was 0.68 eV off (root mean square), where 0.5 was allowed and predicting no change gives 0.70. A change of insulator was 0.69 eV off for electrons, against 0.64, and 0.87 for holes, against 0.92. Without silica, both were about twice as far off as predicting no change. Against internal photoemission, the conduction edges of insulators other than silica lay 0.5 eV too low on silicon, on average, and 0.5 eV too high on germanium. Barriers for holes were 0.7 eV too high on average, and Al₂O₃'s and HfO₂'s on silicon 0.9 to 2.3 eV too high. Nine of the alloy channels weren't compared, SiGe among them. The channel's gap, which the barrier for electrons subtracts, is unchecked, as are the density, the permittivity and the bonds.", "properties": {}}, "caveats": ["The potential feels no long-range field, and it sets where the ions near the interface end up, and so the interface's dipole. Melting eight pairs again in r²SCAN moved their mean barriers by up to 0.7 eV, and the standard errors leave that out.", "A stack has a gap if r²SCAN gives it over 0.3 eV at its one k-point. The others are averaged in, and the mean is unsound if they are the majority.", "By our own rule, a cell is partly crystallised if its cations' strongest Bragg peak is over half a perfect crystal's. Glassy ones have 0.15 to 0.4 of it, and some lie between.", "The hybrid's gaps of these glasses can miss those of real films by about 2 eV either way. Silica's is 9.9 eV against a measured 8.9 (Afanas'ev and Stesmans, 2000)."], "this_stack": {"electron_barrier_ev": 1.007, "hole_barrier_ev": 2.673, "r2scan_gap_at_one_k_point_ev": 0.742}, "mean_of_all_stacks": {"electron_barrier_ev": 0.999, "hole_barrier_ev": 2.68, "percent_with_a_gap": 100.0}, "partly_crystallised": false, "strongest_bragg_peak_of_the_cations": 0.262, "mean_atom_of_the_channel_faces": {"bonds_to_insulator_anions": 2.125, "bonds_to_insulator_cations": 0.0, "bonds_along_the_face": 0.0, "share_with_under_four_bonds": 0.0}, "largest_force_left_ev_angstrom": 0.052, "quench_ps": 13.8, "structure_from_learned_potential": {"lattice_angstrom": [[10.88, 0.0, 0.0], [0.0, 10.88, 0.0], [0.0, 0.0, 38.315]], "sites_fractional": [["Si", 0.0324, 0.0193, 0.3589], ["Si", 0.2381, 0.2273, 0.358], ["Si", 0.9806, 0.484, 0.356], ["Si", 0.2908, 0.7703, 0.3539], ["Si", 0.4783, 0.9922, 0.3541], ["Si", 0.7817, 0.2727, 0.3506], ["Si", 0.5304, 0.5364, 0.3552], ["Si", 0.7105, 0.7644, 0.3772], ["Si", 0.1299, 0.3751, 0.3222], ["Si", 0.3702, 0.126, 0.318], ["Si", 0.1325, 0.8746, 0.3213], ["Si", 0.391, 0.6328, 0.3171], ["Si", 0.6324, 0.3848, 0.3196], ["Si", 0.8921, 0.1251, 0.3198], ["Si", 0.6385, 0.8793, 0.325], ["Si", 0.8699, 0.6351, 0.3231], ["Si", 0.008, 0.2544, 0.2839], ["Si", 0.2489, 0.9994, 0.2832], ["Si", 0.0007, 0.7483, 0.2858], ["Si", 0.2537, 0.5023, 0.2853], ["Si", 0.5023, 0.2543, 0.2849], ["Si", 0.7557, 0.0023, 0.286], ["Si", 0.514, 0.7612, 0.284], ["Si", 0.7583, 0.5091, 0.2842], ["Si", 0.125, 0.125, 0.2485], ["Si", 0.375, 0.375, 0.2485], ["Si", 0.125, 0.625, 0.2485], ["Si", 0.375, 0.875, 0.2485], ["Si", 0.625, 0.125, 0.2485], ["Si", 0.875, 0.375, 0.2485], ["Si", 0.625, 0.625, 0.2485], ["Si", 0.875, 0.875, 0.2485], ["Si", 0.0, 0.0, 0.213], ["Si", 0.25, 0.25, 0.213], ["Si", 0.0, 0.5, 0.213], ["Si", 0.25, 0.75, 0.213], ["Si", 0.5, 0.0, 0.213], ["Si", 0.75, 0.25, 0.213], ["Si", 0.5, 0.5, 0.213], ["Si", 0.75, 0.75, 0.213], ["Si", 0.125, 0.375, 0.1775], ["Si", 0.375, 0.125, 0.1775], ["Si", 0.125, 0.875, 0.1775], ["Si", 0.375, 0.625, 0.1775], ["Si", 0.625, 0.375, 0.1775], ["Si", 0.875, 0.125, 0.1775], ["Si", 0.625, 0.875, 0.1775], ["Si", 0.875, 0.625, 0.1775], ["Si", 0.0, 0.25, 0.142], ["Si", 0.25, 0.0, 0.142], ["Si", 0.0, 0.75, 0.142], ["Si", 0.25, 0.5, 0.142], ["Si", 0.5, 0.25, 0.142], ["Si", 0.75, 0.0, 0.142], ["Si", 0.5, 0.75, 0.142], ["Si", 0.75, 0.5, 0.142], ["Si", 0.125, 0.125, 0.1065], ["Si", 0.375, 0.375, 0.1065], ["Si", 0.125, 0.625, 0.1065], ["Si", 0.375, 0.875, 0.1065], ["Si", 0.625, 0.125, 0.1065], ["Si", 0.875, 0.375, 0.1065], ["Si", 0.625, 0.625, 0.1065], ["Si", 0.875, 0.875, 0.1065], ["Si", 0.0037, 0.9972, 0.0713], ["Si", 0.2463, 0.2539, 0.0707], ["Si", 0.9964, 0.505, 0.069], ["Si", 0.2462, 0.7539, 0.07], ["Si", 0.4966, 0.004, 0.0706], ["Si", 0.7447, 0.2548, 0.0703], ["Si", 0.4956, 0.5023, 0.0707], ["Si", 0.7547, 0.7483, 0.0707], ["Si", 0.1207, 0.3772, 0.0337], ["Si", 0.3715, 0.1327, 0.0345], ["Si", 0.1167, 0.8701, 0.0332], ["Si", 0.3712, 0.6269, 0.0343], ["Si", 0.6172, 0.3807, 0.0335], ["Si", 0.8784, 0.129, 0.0382], ["Si", 0.6265, 0.8762, 0.0377], ["Si", 0.8805, 0.6356, 0.0307], ["Si", 0.0123, 0.2292, 0.9994], ["Si", 0.2278, 0.0222, 0.0005], ["Si", 0.956, 0.7786, 0.9807], ["Si", 0.2578, 0.4881, 0.9974], ["Si", 0.4646, 0.2821, 0.997], ["Si", 0.7661, 0.9925, 0.0046], ["Si", 0.5215, 0.7363, 0.0016], ["Si", 0.7231, 0.5274, 0.999], ["O", 0.5727, 0.112, 0.4599], ["Ca", 0.848, 0.2872, 0.4293], ["Ca", 0.08, 0.1215, 0.4418], ["Ca", 0.0828, 0.0319, 0.9327], ["O", 0.7229, 0.2697, 0.5168], ["O", 0.86, 0.8952, 0.9852], ["O", 0.1981, 0.3899, 0.8], ["O", 0.4371, 0.8293, 0.6038], ["Ca", 0.2049, 0.536, 0.8983], ["Ca", 0.3943, 0.0308, 0.4413], ["O", 0.8319, 0.7321, 0.4008], ["O", 0.2527, 0.1146, 0.4754], ["O", 0.2125, 0.2892, 0.6315], ["O", 0.0439, 0.5307, 0.3924], ["Ca", 0.3383, 0.2548, 0.9162], ["Ca", 0.4165, 0.2324, 0.6265], ["O", 0.9369, 0.7775, 0.5845], ["O", 0.7425, 0.5982, 0.6267], ["O", 0.1966, 0.5481, 0.9621], ["Ca", 0.9752, 0.9109, 0.6377], ["O", 0.7404, 0.9407, 0.622], ["O", 0.5071, 0.2256, 0.9594], ["Ca", 0.6524, 0.4112, 0.641], ["O", 0.4581, 0.3981, 0.6631], ["Ca", 0.7212, 0.0611, 0.5002], ["Zn", 0.5922, 0.2787, 0.4756], ["Ca", 0.9694, 0.4977, 0.9559], ["O", 0.9953, 0.2417, 0.8398], ["O", 0.6213, 0.6331, 0.989], ["Ca", 0.2661, 0.7622, 0.9578], ["O", 0.4028, 0.6635, 0.525], ["O", 0.366, 0.0433, 0.6469], ["Ca", 0.1528, 0.1848, 0.5759], ["O", 0.1191, 0.3261, 0.5336], ["Ca", 0.6729, 0.4988, 0.5111], ["O", 0.1362, 0.2949, 0.7047], ["Ca", 0.964, 0.2689, 0.896], ["O", 0.1491, 0.1991, 0.906], ["O", 0.3963, 0.8502, 0.4667], ["O", 0.1832, 0.8334, 0.6383], ["O", 0.63, 0.2154, 0.6081], ["Ca", 0.7851, 0.3033, 0.5733], ["O", 0.2006, 0.9711, 0.5656], ["O", 0.8784, 0.3761, 0.3693], ["Ca", 0.5031, 0.0097, 0.9604], ["O", 0.8652, 0.2829, 0.7673], ["Ca", 0.9066, 0.683, 0.5189], ["Ca", 0.2337, 0.7259, 0.489], ["O", 0.724, 0.2076, 0.3846], ["Zn", 0.7497, 0.5683, 0.5781], ["O", 0.7659, 0.462, 0.9633], ["Ca", 0.9813, 0.4021, 0.8042], ["O", 0.9819, 0.0868, 0.671], ["O", 0.6524, 0.2115, 0.8191], ["O", 0.0413, 0.3179, 0.4553], ["O", 0.5378, 0.7211, 0.6857], ["Ca", 0.3831, 0.9283, 0.8865], ["Ca", 0.8415, 0.1554, 0.8116], ["Ca", 0.0445, 0.7466, 0.3951], ["O", 0.8568, 0.5234, 0.4772], ["O", 0.9488, 0.221, 0.5973], ["Zn", 0.9158, 0.6516, 0.6223], ["O", 0.46, 0.4488, 0.763], ["Ca", 0.7267, 0.2611, 0.954], ["Ca", 0.259, 0.486, 0.4015], ["O", 0.3045, 0.2786, 0.3927], ["Ca", 0.7866, 0.4706, 0.8773], ["Ca", 0.3569, 0.0229, 0.5277], ["Ca", 0.0099, 0.3514, 0.6407], ["Ca", 0.0201, 0.7608, 0.9028], ["Ca", 0.458, 0.727, 0.4236], ["O", 0.6301, 0.8415, 0.4064], ["O", 0.8933, 0.6975, 0.9491], ["O", 0.503, 0.0738, 0.3887], ["Ca", 0.7147, 0.7683, 0.6596], ["O", 0.3264, 0.4022, 0.874], ["O", 0.9916, 0.9574, 0.3955], ["O", 0.6646, 0.3702, 0.4383], ["O", 0.0745, 0.8307, 0.9589], ["O", 0.9254, 0.7461, 0.6667], ["O", 0.6062, 0.4539, 0.5739], ["Ca", 0.9339, 0.3437, 0.5066], ["O", 0.5706, 0.6226, 0.4659], ["O", 0.5804, 0.9767, 0.5399], ["O", 0.2665, 0.5278, 0.46], ["O", 0.2342, 0.7521, 0.8997], ["O", 0.3851, 0.8796, 0.3687], ["O", 0.63, 0.6319, 0.3744], ["Ca", 0.9333, 0.2421, 0.7122], ["Ca", 0.526, 0.2823, 0.5514], ["Ca", 0.8073, 0.1382, 0.6382], ["O", 0.2597, 0.5463, 0.6973], ["O", 0.4682, 0.8038, 0.9675], ["O", 0.3759, 0.1666, 0.57], ["Ca", 0.0472, 0.5357, 0.4547], ["Zn", 0.2741, 0.4083, 0.6656], ["O", 0.2849, 0.9888, 0.9615], ["Ca", 0.7584, 0.9079, 0.9257], ["O", 0.4655, 0.3715, 0.5002], ["Ca", 0.4954, 0.6512, 0.5755], ["O", 0.804, 0.866, 0.5022], ["O", 0.7967, 0.4805, 0.8224], ["Ca", 0.6796, 0.3737, 0.785], ["O", 0.7044, 0.0549, 0.9703], ["O", 0.4601, 0.4867, 0.3895], ["Zn", 0.4225, 0.5419, 0.4874], ["O", 0.1056, 0.6543, 0.5309], ["O", 0.7482, 0.2784, 0.8978], ["Zn", 0.2919, 0.9508, 0.608], ["O", 0.8219, 0.3221, 0.6671], ["O", 0.2561, 0.6998, 0.39], ["Ca", 0.5909, 0.159, 0.8709], ["Ca", 0.2472, 0.3194, 0.4883], ["Ca", 0.0819, 0.492, 0.5651], ["O", 0.8756, 0.4812, 0.5515], ["Ca", 0.7233, 0.5645, 0.4324], ["O", 0.9505, 0.2741, 0.963], ["Ca", 0.1816, 0.1301, 0.672], ["O", 0.061, 0.5455, 0.6227], ["O", 0.1159, 0.1219, 0.9892], ["O", 0.6808, 0.6858, 0.5452], ["Ca", 0.2502, 0.4014, 0.743], ["Ca", 0.3806, 0.4433, 0.8167], ["O", 0.9335, 0.942, 0.9008], ["O", 0.3571, 0.3814, 0.9839], ["Ca", 0.4684, 0.5469, 0.7071], ["O", 0.571, 0.9713, 0.9055], ["Ca", 0.8908, 0.8719, 0.4501], ["Ca", 0.5632, 0.7925, 0.5031], ["Ca", 0.2033, 0.2363, 0.8481], ["Ca", 0.6893, 0.0389, 0.4151], ["Ca", 0.1377, 0.7781, 0.5767], ["Ca", 0.3943, 0.8315, 0.6609], ["O", 0.8628, 0.089, 0.4511], ["O", 0.3788, 0.1211, 0.8721], ["O", 0.0503, 0.7456, 0.454], ["O", 0.9942, 0.4976, 0.898], ["Ca", 0.5534, 0.0091, 0.5982], ["Ca", 0.5269, 0.2879, 0.3995], ["Ca", 0.1164, 0.665, 0.6687], ["Ca", 0.7651, 0.8657, 0.5648], ["O", 0.1324, 0.1271, 0.3729]]}, "structure_after_r2scan": {"lattice_angstrom": [[10.88, 0.0, 0.0], [0.0, 10.88, 0.0], [0.0, 0.0, 38.315]], "sites_fractional": [["Si", 0.0231, 0.0144, 0.3577], ["Si", 0.2271, 0.2236, 0.3563], ["Si", 0.9687, 0.4777, 0.3549], ["Si", 0.2762, 0.7679, 0.3527], ["Si", 0.4638, 0.9894, 0.3537], ["Si", 0.7703, 0.2676, 0.3501], ["Si", 0.5182, 0.5338, 0.3539], ["Si", 0.6879, 0.7635, 0.3786], ["Si", 0.1214, 0.3729, 0.3219], ["Si", 0.3629, 0.1246, 0.317], ["Si", 0.1225, 0.872, 0.3199], ["Si", 0.3824, 0.6332, 0.3162], ["Si", 0.6246, 0.3829, 0.319], ["Si", 0.8841, 0.1229, 0.3195], ["Si", 0.6289, 0.8799, 0.3265], ["Si", 0.8638, 0.6334, 0.3226], ["Si", 0.0034, 0.2504, 0.2835], ["Si", 0.2443, 0.9956, 0.2826], ["Si", 0.9959, 0.7426, 0.285], ["Si", 0.2493, 0.4989, 0.285], ["Si", 0.4985, 0.2513, 0.2844], ["Si", 0.7506, 0.998, 0.2861], ["Si", 0.5113, 0.7597, 0.2842], ["Si", 0.7555, 0.506, 0.284], ["Si", 0.125, 0.125, 0.2485], ["Si", 0.375, 0.375, 0.2485], ["Si", 0.125, 0.625, 0.2485], ["Si", 0.375, 0.875, 0.2485], ["Si", 0.625, 0.125, 0.2485], ["Si", 0.875, 0.375, 0.2485], ["Si", 0.625, 0.625, 0.2485], ["Si", 0.875, 0.875, 0.2485], ["Si", 0.0, 0.0, 0.213], ["Si", 0.25, 0.25, 0.213], ["Si", 0.0, 0.5, 0.213], ["Si", 0.25, 0.75, 0.213], ["Si", 0.5, 0.0, 0.213], ["Si", 0.75, 0.25, 0.213], ["Si", 0.5, 0.5, 0.213], ["Si", 0.75, 0.75, 0.213], ["Si", 0.125, 0.375, 0.1775], ["Si", 0.375, 0.125, 0.1775], ["Si", 0.125, 0.875, 0.1775], ["Si", 0.375, 0.625, 0.1775], ["Si", 0.625, 0.375, 0.1775], ["Si", 0.875, 0.125, 0.1775], ["Si", 0.625, 0.875, 0.1775], ["Si", 0.875, 0.625, 0.1775], ["Si", 0.0, 0.25, 0.142], ["Si", 0.25, 0.0, 0.142], ["Si", 0.0, 0.75, 0.142], ["Si", 0.25, 0.5, 0.142], ["Si", 0.5, 0.25, 0.142], ["Si", 0.75, 0.0, 0.142], ["Si", 0.5, 0.75, 0.142], ["Si", 0.75, 0.5, 0.142], ["Si", 0.125, 0.125, 0.1065], ["Si", 0.375, 0.375, 0.1065], ["Si", 0.125, 0.625, 0.1065], ["Si", 0.375, 0.875, 0.1065], ["Si", 0.625, 0.125, 0.1065], ["Si", 0.875, 0.375, 0.1065], ["Si", 0.625, 0.625, 0.1065], ["Si", 0.875, 0.875, 0.1065], ["Si", 0.0049, 0.996, 0.0716], ["Si", 0.2463, 0.2524, 0.0711], ["Si", 0.996, 0.5044, 0.069], ["Si", 0.246, 0.7537, 0.0702], ["Si", 0.4973, 0.0028, 0.0707], ["Si", 0.7442, 0.2539, 0.0705], ["Si", 0.4954, 0.5007, 0.0708], ["Si", 0.7548, 0.7469, 0.0705], ["Si", 0.1174, 0.3719, 0.0344], ["Si", 0.3686, 0.1279, 0.0349], ["Si", 0.1143, 0.866, 0.0333], ["Si", 0.3676, 0.6227, 0.0347], ["Si", 0.6137, 0.3753, 0.0337], ["Si", 0.8756, 0.1252, 0.0389], ["Si", 0.6233, 0.8719, 0.0375], ["Si", 0.8756, 0.6293, 0.0302], ["Si", 0.0096, 0.2228, 0.9999], ["Si", 0.2246, 0.0168, 0.0013], ["Si", 0.951, 0.7687, 0.9823], ["Si", 0.2547, 0.48, 0.9983], ["Si", 0.4611, 0.2752, 0.9979], ["Si", 0.7658, 0.9872, 0.0051], ["Si", 0.5176, 0.7298, 0.0016], ["Si", 0.7174, 0.5212, 0.9991], ["O", 0.5476, 0.0828, 0.4612], ["Ca", 0.8234, 0.2778, 0.4298], ["Ca", 0.0554, 0.1051, 0.44], ["Ca", 0.0782, 0.0163, 0.934], ["O", 0.6911, 0.2442, 0.5161], ["O", 0.8633, 0.8928, 0.9859], ["O", 0.1742, 0.3589, 0.7996], ["O", 0.4018, 0.7956, 0.6013], ["Ca", 0.1981, 0.5211, 0.9001], ["Ca", 0.3705, 0.0131, 0.4396], ["O", 0.81, 0.7344, 0.4019], ["O", 0.2276, 0.0959, 0.474], ["O", 0.1763, 0.2487, 0.6303], ["O", 0.029, 0.5245, 0.3919], ["Ca", 0.331, 0.2403, 0.9178], ["Ca", 0.3811, 0.1983, 0.6247], ["O", 0.9035, 0.7404, 0.5848], ["O", 0.711, 0.5547, 0.6269], ["O", 0.1909, 0.5375, 0.963], ["Ca", 0.9388, 0.8704, 0.6373], ["O", 0.7066, 0.9031, 0.622], ["O", 0.5032, 0.2164, 0.9603], ["Ca", 0.6183, 0.3702, 0.6424], ["O", 0.4205, 0.357, 0.6634], ["Ca", 0.6938, 0.0371, 0.5008], ["Zn", 0.5598, 0.252, 0.4736], ["Ca", 0.9608, 0.4911, 0.9572], ["O", 0.9898, 0.2073, 0.8423], ["O", 0.6178, 0.6281, 0.9884], ["Ca", 0.2613, 0.749, 0.9598], ["O", 0.37, 0.6386, 0.5236], ["O", 0.3337, 0.0066, 0.6443], ["Ca", 0.1185, 0.1529, 0.5742], ["O", 0.0863, 0.2967, 0.5328], ["Ca", 0.6428, 0.468, 0.5091], ["O", 0.1088, 0.2508, 0.7031], ["Ca", 0.9571, 0.2557, 0.8977], ["O", 0.1419, 0.1857, 0.9078], ["O", 0.3659, 0.8345, 0.4678], ["O", 0.1484, 0.7969, 0.6366], ["O", 0.5968, 0.1829, 0.6078], ["Ca", 0.7494, 0.2754, 0.5726], ["O", 0.1662, 0.9387, 0.563], ["O", 0.8652, 0.3717, 0.369], ["Ca", 0.5015, 0.0002, 0.9623], ["O", 0.8543, 0.2292, 0.7697], ["Ca", 0.8725, 0.6517, 0.5177], ["Ca", 0.2037, 0.703, 0.4885], ["O", 0.7114, 0.1988, 0.3836], ["Zn", 0.7118, 0.5373, 0.5777], ["O", 0.7591, 0.4557, 0.9632], ["Ca", 0.9643, 0.3599, 0.8054], ["O", 0.9488, 0.0474, 0.6696], ["O", 0.6579, 0.1495, 0.822], ["O", 0.0182, 0.3004, 0.4547], ["O", 0.4998, 0.6829, 0.6829], ["Ca", 0.3812, 0.9069, 0.8907], ["Ca", 0.8467, 0.1004, 0.8161], ["Ca", 0.0238, 0.7388, 0.3944], ["O", 0.8278, 0.4951, 0.4745], ["O", 0.912, 0.1886, 0.5962], ["Zn", 0.882, 0.6116, 0.6222], ["O", 0.4169, 0.4187, 0.7612], ["Ca", 0.7215, 0.2541, 0.9561], ["Ca", 0.2415, 0.4794, 0.3993], ["O", 0.2919, 0.2759, 0.3912], ["Ca", 0.7764, 0.4537, 0.879], ["Ca", 0.3231, 0.9954, 0.5245], ["Ca", 0.9751, 0.3108, 0.6408], ["Ca", 0.0146, 0.7465, 0.9046], ["Ca", 0.4307, 0.7138, 0.4237], ["O", 0.5995, 0.8315, 0.4078], ["O", 0.8817, 0.694, 0.9495], ["O", 0.4848, 0.0704, 0.3887], ["Ca", 0.6795, 0.7275, 0.6589], ["O", 0.3107, 0.3852, 0.8726], ["O", 0.9842, 0.953, 0.3948], ["O", 0.6339, 0.3518, 0.438], ["O", 0.0707, 0.8138, 0.9593], ["O", 0.8916, 0.7059, 0.6667], ["O", 0.5696, 0.4228, 0.5723], ["Ca", 0.9039, 0.3142, 0.5051], ["O", 0.5425, 0.6038, 0.4652], ["O", 0.5536, 0.9508, 0.5399], ["O", 0.2395, 0.512, 0.458], ["O", 0.2311, 0.7359, 0.9009], ["O", 0.3685, 0.8781, 0.3679], ["O", 0.6206, 0.6258, 0.373], ["Ca", 0.9047, 0.1974, 0.7129], ["Ca", 0.4923, 0.2514, 0.5493], ["Ca", 0.7733, 0.1012, 0.6374], ["O", 0.2205, 0.5057, 0.697], ["O", 0.4627, 0.7948, 0.9672], ["O", 0.341, 0.1369, 0.5682], ["Ca", 0.0215, 0.5168, 0.453], ["Zn", 0.2353, 0.3632, 0.6667], ["O", 0.2805, 0.9791, 0.9624], ["Ca", 0.758, 0.8901, 0.9284], ["O", 0.4358, 0.348, 0.4987], ["Ca", 0.46, 0.618, 0.5734], ["O", 0.7789, 0.8411, 0.5029], ["O", 0.7799, 0.4354, 0.8238], ["Ca", 0.6726, 0.3122, 0.7894], ["O", 0.7035, 0.0475, 0.9704], ["O", 0.4461, 0.4863, 0.3884], ["Zn", 0.3942, 0.5192, 0.4855], ["O", 0.0716, 0.6217, 0.5293], ["O", 0.741, 0.2662, 0.8997], ["Zn", 0.2585, 0.9182, 0.605], ["O", 0.7884, 0.28, 0.6683], ["O", 0.238, 0.6958, 0.3883], ["Ca", 0.5893, 0.1327, 0.8746], ["Ca", 0.2159, 0.2994, 0.4871], ["Ca", 0.0428, 0.4604, 0.5644], ["O", 0.8388, 0.4521, 0.5497], ["Ca", 0.693, 0.5489, 0.431], ["O", 0.9457, 0.2684, 0.9638], ["Ca", 0.1492, 0.0868, 0.6697], ["O", 0.0263, 0.5054, 0.6224], ["O", 0.1126, 0.1158, 0.9891], ["O", 0.6484, 0.6563, 0.5444], ["Ca", 0.2213, 0.3569, 0.7431], ["Ca", 0.3477, 0.435, 0.815], ["O", 0.9293, 0.9283, 0.9007], ["O", 0.3555, 0.3758, 0.9842], ["Ca", 0.4293, 0.5111, 0.7063], ["O", 0.5711, 0.9513, 0.9077], ["Ca", 0.8702, 0.8576, 0.4517], ["Ca", 0.5317, 0.7695, 0.5032], ["Ca", 0.1966, 0.2106, 0.8505], ["Ca", 0.6674, 0.03, 0.415], ["Ca", 0.103, 0.7462, 0.5751], ["Ca", 0.359, 0.7947, 0.6578], ["O", 0.838, 0.0757, 0.452], ["O", 0.3733, 0.1007, 0.876], ["O", 0.0259, 0.7276, 0.4533], ["O", 0.9853, 0.4856, 0.8989], ["Ca", 0.5206, 0.9758, 0.5975], ["Ca", 0.5086, 0.2831, 0.3949], ["Ca", 0.0834, 0.6257, 0.6677], ["Ca", 0.7346, 0.8342, 0.5639], ["O", 0.1239, 0.1217, 0.3711]]}, "definitions": "The barrier for holes is the channel's valence edge less the insulator's, and that for electrons is the insulator's conduction edge less the channel's. By our own rule, the glass's valence edge passes over one filled level for every 20 anions, which in oxides usually puts it 0.2 to 0.7 eV under the highest, and with nitrogen can put it further. Its conduction edge passes over up to as many empty levels that are spread over fewer than ten atoms.", "run_times": ["r²SCAN and HSE06 on the channel's crystal in our DFT code (8 atoms): 26 s on 16 vCPUs (Intel Xeon).", "melt, quench and vibrations of the glass with PET-MAD, 6 runs (114 atoms): 795 to 2,146 s each on 4 vCPUs (AMD EPYC, Intel Xeon).", "r²SCAN relaxation of the glass in our DFT code, 6 runs (114 atoms): 209 to 789 s each on 16 vCPUs (AMD EPYC, Intel Xeon).", "levels of the glass in our DFT code, once with HSE06 and twice with dielectric-dependent PBE0, 6 runs (114 atoms): 327 to 732 s each on 16 vCPUs (AMD EPYC, Intel Xeon).", "melt and quench of the insulator on the channel with PET-MAD, 10 runs (230 atoms): 686 to 2,112 s each on 16 vCPUs (AMD EPYC, Intel Xeon).", "r²SCAN relaxation of the stack in our DFT code, 10 runs (230 atoms): 147 to 583 s each on 16 vCPUs (AMD EPYC, Intel Xeon)."]}